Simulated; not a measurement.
{"property": "core-level binding energies and their shifts (XPS)", "surface": "amorphous SiO₂ with 4.1 OH per nm²", "species": "SiMe3Cl (chlorotrimethylsilane), adsorbed whole. No atom of it is within bonding distance of the surface. It accepts 2 hydrogen bonds.", "structure_from": "r²SCAN+rVV10 in our DFT code relaxed it, after a search with a learned potential. It's the lowest structure found in which the adsorbate stays whole, and its reactions, which may lead lower, weren't searched for. In that functional it lies at -0.83 eV from the clean slab and the free adsorbate.", "series": ["Core levels after adsorption of trimethylsilyl compounds, Me3SiX, on amorphous SiO₂ with 4.1 OH per nm², changing the group X", "Core levels after adsorption of the methylchlorosilanes on amorphous SiO₂ with 4.1 OH per nm², changing the number of Cl", "Core levels after adsorption of SiMe3Cl on hydroxylated amorphous oxides, changing the oxide", "Core levels after adsorption of SiMe3Cl on hydroxylated SiO₂, changing its form and face", "Core levels after adsorption of SiMe3Cl on the metals, nitrides and oxides that meet in selective deposition, changing the surface", "Core levels after adsorption of SiMe3Cl on amorphous SiO₂, changing how the surface is ended"], "slab": "The slab was cut from a glass that the learned potential PET-MAD-S 1.6 quenched from the melt, and that r²SCAN+rVV10 relaxed to zero stress. Its lower part is held, and the cut bonds there are capped with H or OH. That potential chose which silanols to condense, and annealed the top, and r²SCAN+rVV10 then chose among several forms. Here its cell has 60 O, 30 Si, 21 H, 3 C and Cl in all, on 1.45 nm², which makes 0.69 of the added species per nm². This is one patch of 1.5 nm² of one glass, whose sites differ from each other and from other patches'. It has strained small rings, and hollows about 5 Å deep. The clean face is metastable, as a rearranged form of a slab of 101 atoms lies about 1.6 eV lower in r²SCAN+rVV10.", "definition": "A binding energy is the energy that takes one electron out of that atom's core shell, with the other electrons relaxed and the nuclei held, as in the main line of an X-ray photoelectron spectrum (XPS). It counts from the clean face's vacuum level, with the substrate's own lines held where they are on the clean face, as spectra are aligned in practice. A measured spectrum counts from the sample's Fermi level, and so lies several eV lower, so it's the distances between the lines here, the substrate's included, that compare with one. A shift is this line less the other, so that a positive one is a higher binding energy. Its initial-state part is the change in the depth of the shell's Kohn–Sham level without a hole, and its final-state part is the rest, which is negative where the hole is better screened. Satellites, multiplets and vibrations are left out.", "method": "Plane-wave PAW DFT in VASP 6.6.1, in r²SCAN, HSE06 and PBEsol, all on that one structure, with a cutoff of 450 eV, real-space projectors, Gaussian smearing of 0.05 eV, the Γ point, and the Coulomb kernel cut off across the vacuum. The PAW files are O, Si_GW, H, C and Cl_GW. Each energy is the difference of two self-consistent total energies, with and without the hole (ΔSCF). The hole is spherical and has no spin, and the rest of the core is frozen. The runs have no spin. The electron leaves the slab. Our own classical correction turns the thin slab, with a hole in every cell, into a thick solid with one hole. It treats the hole as a charge in a layered dielectric (after Komsa and Pasquarello, Phys. Rev. Lett. 110, 095505, 2013), whose permittivity is the slab's own answer to a field in r²SCAN. With a hole the bands' fillings are held, with few or no empty bands, so VASP's warnings of too few bands and of their order are expected. The energy is minimised until a step gains under 3 meV, or for at most 16 steps (twice, if those still gain over 30), in PBEsol from the ground state's orbitals, and then in each other functional from the last one's. That aims at the state which grows out of the ground state, though where the hole pulls an empty level down, electrons can drift into it. Charges are Bader's, from critic2, and count the hole's own. They're only a rough guide to a shift, since a hole makes its atom's basin swell, and the border between two atoms of one element moves easily. So a species' gain of Bader electrons overstates what the hole draws from the slab, most of all where its atom is bonded to the surface. A bond here is a distance within about 0.4 Å of the sum of two covalent radii.", "scale": "The calculation gives only differences, so each functional is made to match one measured line of each element, which no shift depends on: Si 2p3/2 at 107.1 eV in SiH4 gas (our estimate from the 107.3 eV that Ozaki et al., 2016 give for Si 2p, which we take for the doublet's centre); Cl 2p3/2 at 207.39 eV in HCl gas (as given by Beach, 1985); C 1s at 290.84 eV in CH4 gas (as given by Wang and Chong, 2025); O 1s at 539.9 eV in H2O gas (as given by Ozaki et al., 2016).", "known_errors": "Our lab check was on OH, water and small molecules on oxides, half of them on TiO₂. r²SCAN missed 14 measured shifts between two lines of one element in one sample by 0.30 eV on average, or 11% of their mean size (HSE06 by 0.31 eV and PBEsol by 0.29 eV), and by 1.1 at most, and had the right sign in 14 of the 14 of 0.2 eV or more. It missed 4 distances between lines of unlike elements by 0.34 eV on average, or 0.16% (HSE06 by 0.26 eV and PBEsol by 0.53 eV), and by 0.5 at most. That met our own marks. It had no case like this one, with such a species on this sort of substrate, so these values' errors may be larger. On the molecules by which we chose the PAW files, r²SCAN's shifts differed on average from those of all-electron PySCF, whose whole core relaxes, by 0.18 eV for Si (7%; 6 molecules; 0.11 eV in the final-state part alone), 0.09 eV for Cl (3%; 7 molecules; 0.03 eV in the final-state part alone), 0.05 eV for C (1%; 10 molecules; 0.03 eV in the final-state part alone) and 0.03 eV for O (2%; 8 molecules; 0.05 eV in the final-state part alone). In tests on a few insulators and semiconductors, a line moved by 0.03 eV on average and 0.16 at most with the holes twice as far apart, at the same coverage (21 holes, in PBEsol); by 0.03 eV on average and 0.10 at most with a thicker slab (9 holes, in PBEsol); by 0.01 eV on average and 0.08 at most with a finer k-mesh (15 holes, in PBEsol); by 0.03 eV on average and 0.13 at most with a cutoff of 600 eV and exact projectors (9 holes, in r²SCAN). Between our thin slabs of one compound, the distance of the substrate's own lines from each other varies by up to about 0.4 eV (0.7 in SrTiO₃). No shift of a surface species from a free molecule was checked against measurements, and such a one also has the error of the face's vacuum level. The lines are for this coverage, and include the field of the species in the other cells. In three PBEsol tests outside metals, a quarter of the coverage moved a line by 0.14 to 0.37 eV, or 14 to 27% of the species' change to the vacuum level. A line also depends on its structure: bonds 0.02 Å shorter moved one molecule's Hf 4f by 0.22 eV.", "substrate": {"about": "Its own lines are of a hole on one atom near the clean slab's middle, which is only 5 Å under its outermost atoms, moved by their initial-state shifts to the mean of that element's atoms there.", "binding_energy_eV": {"Si 2p3/2": {"r²SCAN": 108.86, "HSE06": 108.91, "PBEsol": 108.59}, "O 1s": {"r²SCAN": 538.2, "HSE06": 538.17, "PBEsol": 538.16}}, "standard_deviation_of_those_atoms'_levels_in_r²SCAN_eV": {"Si": 0.18, "O": 0.16}, "electronic_permittivity_in_the_slab's_middle_in_r²SCAN": 2.3, "change_of_the_vacuum_level_from_the_clean_face's_in_r²SCAN_eV": -0.01}, "lines": [{"line": "Si 2p3/2", "atom": "Si1", "which_is": "Si in SiMe3Cl (which has no bond to the surface), bonded to 3 C and Cl", "atoms_like_it_with_itself": 1, "bond_lengths_ang": {"C": [1.85, 1.85, 1.85], "Cl": [2.15]}, "height_over_the_clean_face's_outermost_heavy_atom_ang": -0.1, "binding_energy_eV": {"r²SCAN": 106.77, "HSE06": 106.81, "PBEsol": 106.7}, "shifts": [{"from": "the substrate's own line", "eV": {"r²SCAN": -2.09, "HSE06": -2.11, "PBEsol": -1.89}, "initial-state_part_in_r²SCAN_eV": -1.71, "final-state_part_in_r²SCAN_eV": -0.38}, {"from": "free SiMe3Cl's Si bonded to 3 C and Cl", "eV": {"r²SCAN": -0.14, "HSE06": -0.14, "PBEsol": -0.2}, "initial-state_part_in_r²SCAN_eV": 0.55, "final-state_part_in_r²SCAN_eV": -0.69}], "in_r²SCAN": {"bader_charge_without_and_with_the_hole_e": [2.78, 1.85], "species'_gain_of_bader_electrons_with_the_hole": 0.06, "correction_for_the_hole's_images_already_included_eV": 2.35}}, {"line": "Cl 2p3/2", "atom": "Cl2", "which_is": "Cl in SiMe3Cl (which has no bond to the surface), bonded to Si", "atoms_like_it_with_itself": 1, "bond_lengths_ang": {"Si": [2.15]}, "hydrogen_bonds": ["accepted from O, 2.33 Å from the H", "accepted from O, 2.22 Å from the H"], "height_over_the_clean_face's_outermost_heavy_atom_ang": -0.7, "binding_energy_eV": {"r²SCAN": 205.44, "HSE06": 205.4, "PBEsol": 205.39}, "shifts": [{"from": "free SiMe3Cl's Cl bonded to Si", "eV": {"r²SCAN": 0.12, "HSE06": 0.1, "PBEsol": 0.07}, "initial-state_part_in_r²SCAN_eV": 1.05, "final-state_part_in_r²SCAN_eV": -0.93}], "in_r²SCAN": {"bader_charge_without_and_with_the_hole_e": [-0.77, -0.01], "species'_gain_of_bader_electrons_with_the_hole": 0.09, "correction_for_the_hole's_images_already_included_eV": 2.3}}, {"line": "C 1s", "atom": "C3", "which_is": "C in SiMe3Cl (which has no bond to the surface), bonded to 3 H and Si", "atoms_like_it_with_itself": 3, "bond_lengths_ang": {"H": [1.09, 1.09, 1.09], "Si": [1.85]}, "height_over_the_clean_face's_outermost_heavy_atom_ang": -1.6, "binding_energy_eV": {"r²SCAN": 289.49, "HSE06": 289.51, "PBEsol": 289.48}, "shifts": [{"from": "free SiMe3Cl's C bonded to 3 H and Si", "eV": {"r²SCAN": -0.66, "HSE06": -0.66, "PBEsol": -0.72}, "initial-state_part_in_r²SCAN_eV": 0.25, "final-state_part_in_r²SCAN_eV": -0.91}], "in_r²SCAN": {"bader_charge_without_and_with_the_hole_e": [-0.72, -1.42], "species'_gain_of_bader_electrons_with_the_hole": 0.06, "range_of_the_like_atoms'_initial-state_shifts_from_this_one_eV": [-0.07, 0.14], "correction_for_the_hole's_images_already_included_eV": 2.24}}], "agreement_of_the_functionals": {"shifts_whose_sign_they_agree_on": 3, "shifts_whose_sign_they_disagree_on": 0, "other_shifts_within_0.1_eV_of_zero_in_one_or_more": 1, "their_mean_span": "0.10 eV, or 13% of the shifts' mean size"}, "clean_face's_top_atoms'_binding_energies_in_r²SCAN_eV": ["Si bonded to 4 O, 1.7 Å deep: 108.88"], "structure": {"about": "In Å, with z along the outward normal. The atoms with lines are numbered, and the rest of the species and the slab's nearest atoms follow.", "cell_ang": [[12.048, 0.0, 0.0], [-0.184, 12.041, 0.0], [0.0, 0.0, 23.0]], "atoms": ["Si1 0.00 0.00 0.00", "Cl2 -1.98 -0.56 -0.63", "C3 0.95 0.37 -1.54", "C 0.62 -1.47 0.93", "H 1.65 -1.29 1.26", "H 0.00 -1.67 1.81", "H 0.64 -2.36 0.30", "C -0.25 1.52 1.04", "H 0.72 1.89 1.38", "H -0.73 2.31 0.46", "H -0.86 1.31 1.92", "H 0.57 1.25 -2.06", "H 1.99 0.56 -1.28", "H 0.94 -0.47 -2.24", "H -3.55 0.96 -0.24", "H -3.43 -2.35 -0.28", "O -8.07 -0.99 0.03", "H -7.77 -0.06 -0.08", "O -1.63 0.85 -3.55", "O -8.23 -1.00 -2.62", "O -9.15 -3.02 -1.18", "O -1.37 3.41 -2.41", "O -1.37 -1.83 -3.92", "O -4.28 1.60 -0.28", "O -10.63 -5.10 -1.20", "O -3.19 4.02 -0.72", "O 0.79 3.28 -4.55", "Si -7.97 -1.91 -1.26", "O -7.00 1.35 -0.52", "Si -2.17 2.38 -3.40", "O -4.19 -2.95 -0.31", "O -7.44 2.29 -2.97", "Si -2.16 4.70 -1.77", "O -8.28 3.62 -0.77"]}, "run_times": ["the ground state of a slab in VASP, in PBEsol and then r²SCAN and then HSE06, with its answer to a field (115 atoms): 1,096 s on 16 vCPUs (AMD EPYC).", "a core hole of a slab in VASP, in PBEsol and then r²SCAN and then HSE06, 3 runs (115 atoms): 449 to 636 s each on 16 vCPUs (AMD EPYC)."]}